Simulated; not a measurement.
{"formula": "Sr6PbO8", "space_group": "Fm-3m", "property": "electric field gradients and quadrupole couplings", "method": {"name": "r²SCAN", "program": "dft", "known_error": "In our tests on 74 crystals, 83 quadrupole couplings of various elements lay typically 10% from the measured ones, and within 25% four times in five, though small ones can be far off."}, "notes": ["The gradients are for atoms at rest. Vzz is the tensor's principal value of largest size. A coupling is the size of eQVzz/h, for the isotope's tabulated quadrupole moment Q (Stone, IAEA, INDC(NDS)-0833, 2021). A site's number counts its element's sites in the structure's order.", "Spin–orbit coupling is left out, which can move the gradients at and beside Pb. In our tests it moved some heavy elements' by next to nothing, and Bi's in Bi₂Se₃ by over half.", "The remaining notes are on the crystal's structure and ground state.", "The gap in r²SCAN is typically 20 to 30% too narrow, by our tests."], "structure": {"cell": {"a": 10.207}, "sites": [["Sr", "24d", 0, 0.25, 0.25], ["Pb", "4a", 0, 0, 0], ["O", "8c", 0.25, 0.25, 0.25], ["O", "24e", 0.219, 0, 0]], "relaxed_in": "r²SCAN", "starting_structure": "a calculated one from the Alexandria database"}, "values": {"sites": {"Sr": {"Vzz_1e21_V_per_m2": 6.46, "asymmetry": 0.71, "isotope": "87Sr", "quadrupole_coupling_size_MHz": 47.7, "highest_NQR_line_MHz": 7.61}, "Pb": {"Vzz_1e21_V_per_m2": 0.0}, "O1": {"Vzz_1e21_V_per_m2": 0.0}, "O2": {"Vzz_1e21_V_per_m2": 7.87, "asymmetry": 0.0, "Vzz_axis": "along ⟨100⟩ (towards a neighbouring Pb)", "isotope": "17O", "quadrupole_coupling_size_MHz": 4.87, "highest_NQR_line_MHz": 1.46}}}, "ground_state": {"method": "r²SCAN", "program": "dft", "energy_above_hull_meV_per_atom": 18, "magnetic_order": "none"}, "notes_on_the_results": {"notes": ["By Löwdin's projections, O2's p orbital along the axis of Vzz holds 1.54 electrons, and the two across it 1.73 each on average. These counts move charge from anions to cations, so they compare only between sites with like neighbours, and to about 0.03 electron. In our tests an imbalance of under 0.2 electron followed the gradient poorly."]}, "run_times": {"this_property": ["r²SCAN single point with electric field gradients (15 atoms, 5×5×5 k-mesh): 9 s on 4 vCPUs (Intel Xeon).", "r²SCAN single point (15 atoms, 5×5×5 k-mesh): 14 s on 4 vCPUs (Intel Xeon).", "Together these used 92 vCPU-seconds."]}}